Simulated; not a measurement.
{"material": "amorphous Ta₀.₆Al₀.₄O₁.₈N₀.₂ on GaN", "family": "amorphous insulators on GaN and silicon carbide", "design": {"channel": "GaN", "host": "Ta", "guest": "Al", "share": 0.4, "nitrogen": 0.1}, "what": "one periodic stack of amorphous Ta₀.₆Al₀.₄O₁.₈N₀.₂ and GaN(0001), with two interfaces", "formula": "Al15Ga120Ta23H18N128O77", "method": "Quenched from the melt with the learned potential PET-MAD, and partly relaxed in r²SCAN with the channel's inner planes held. The barriers use this stack's line-up, HSE06 edges for the channel, and dielectric-dependent PBE0 edges for the vibrating glass. The channel is two mirrored halves, whose backs are capped with hydrogen and face each other across a gap.", "check_against_measurements": {"summary": "Barriers for holes were compared with 18 photoemission values from three groups, mostly of simple oxides on GaN. A change of insulator within one group's values was 0.63 eV off, against 1.03 eV for predicting no change, but among the metal oxides alone it was hardly better than predicting no change. Barriers for electrons failed the same check (1.6 eV off, no better than no change), and oxynitrides, the interface's own dipole and the other properties are unchecked.", "properties": {"barrier for holes": {"bar": "missed, with an error in a change of 0.63 eV, where 0.5 was allowed and predicting no change gives 1.03", "least_change_taken_as_resolved": "0.65 eV"}}, "failed": {"barrier for electrons": "an error in a change of 1.63 eV, against a bar of 0.50 and 1.60 for predicting no change"}}, "known_limit": "Against 12 measured cases on GaN and SiC, ten of this method's conduction edges were within about 0.8 eV, as often high as low. MgO's was about 3 eV too low, and that of an oxide of Al and Ti 1.5 eV too high. So a change in the barrier for electrons between insulators was no better than predicting none.", "caveats": ["By our own rule, a cell is partly crystallised if its cations' strongest Bragg peak is over half a perfect crystal's. Glassy ones have 0.15 to 0.4 of it, and some lie between.", "The hybrid's gaps of these glasses can miss those of real films by about 2 eV either way. Silica's is 9.9 eV against a measured 8.9 (Afanas'ev and Stesmans, 2000), and MgO's barriers on GaN are 2.3 eV for holes and 0.1 for electrons, against a measured 1.2 and 2.8 (Supardan and colleagues, 2019)."], "against_photoemission": "This very pair wasn't compared. In the check's Ta₂O₅ on GaN, the insulator's conduction edge over the channel's valence edge is 0.78 eV above one group's measured value, and the barrier for holes is 0.44 eV above one group's measured value. Nitrogen moves the valence edge, and this design may miss by another amount.", "quench_ps": 13.8, "partly_crystallised": false, "strongest_bragg_peak_of_the_cations": 0.303, "barriers_ev": {"electrons": 0.82, "holes": 1.484}, "r2scan_gap_at_one_k_point_ev": 0.042, "largest_force_left_ev_angstrom": 0.215, "structure_from_learned_potential": {"lattice_angstrom": [[9.567, 5.524, 0.0], [-9.567, 5.524, 0.0], [0.0, 0.0, 47.015]], "sites_fractional": [["Ga", 0.9973, 0.5052, 0.5964], ["Ga", 0.1625, 0.8345, 0.5951], ["Ga", 0.9958, 0.9981, 0.5901], ["Ga", 0.1664, 0.3335, 0.5962], ["Ga", 0.3279, 0.6667, 0.5956], ["Ga", 0.3333, 0.1681, 0.5948], ["Ga", 0.4984, 0.501, 0.5981], ["Ga", 0.6538, 0.8272, 0.5978], ["Ga", 0.4934, 0.9958, 0.5967], ["Ga", 0.6672, 0.3345, 0.5961], ["Ga", 0.8294, 0.6651, 0.5976], ["Ga", 0.8317, 0.1699, 0.5979], ["N", 0.1622, 0.6689, 0.5825], ["N", 0.3293, 0.0001, 0.5821], ["N", 0.1641, 0.1659, 0.5824], ["N", 0.3309, 0.4982, 0.583], ["N", 0.4931, 0.8329, 0.5818], ["N", 0.5001, 0.3355, 0.5837], ["N", 0.6642, 0.6667, 0.5836], ["N", 0.827, 0.9989, 0.5853], ["N", 0.6635, 0.1632, 0.584], ["N", 0.831, 0.5005, 0.5822], ["N", 0.9964, 0.8331, 0.582], ["N", 0.9991, 0.3358, 0.5841], ["Ga", 0.1663, 0.6667, 0.5411], ["Ga", 0.3332, 0.9996, 0.541], ["Ga", 0.1677, 0.1678, 0.5404], ["Ga", 0.3338, 0.5, 0.5416], ["Ga", 0.4989, 0.8333, 0.5411], ["Ga", 0.501, 0.3348, 0.5417], ["Ga", 0.6664, 0.6664, 0.5421], ["Ga", 0.8303, 0.9996, 0.5414], ["Ga", 0.6659, 0.166, 0.5419], ["Ga", 0.8333, 0.5003, 0.5413], ["Ga", 0.9994, 0.8315, 0.5404], ["Ga", 1.0, 0.3341, 0.5419], ["N", 0.0, 0.5, 0.5279], ["N", 0.1667, 0.8333, 0.5279], ["N", 0.0, 0.0, 0.5279], ["N", 0.1667, 0.3333, 0.5279], ["N", 0.3333, 0.6667, 0.5279], ["N", 0.3333, 0.1667, 0.5279], ["N", 0.5, 0.5, 0.5279], ["N", 0.6667, 0.8333, 0.5279], ["N", 0.5, 0.0, 0.5279], ["N", 0.6667, 0.3333, 0.5279], ["N", 0.8333, 0.6667, 0.5279], ["N", 0.8333, 0.1667, 0.5279], ["Ga", 0.0, 0.5, 0.4863], ["Ga", 0.1667, 0.8333, 0.4863], ["Ga", 0.0, 0.0, 0.4863], ["Ga", 0.1667, 0.3333, 0.4863], ["Ga", 0.3333, 0.6667, 0.4863], ["Ga", 0.3333, 0.1667, 0.4863], ["Ga", 0.5, 0.5, 0.4863], ["Ga", 0.6667, 0.8333, 0.4863], ["Ga", 0.5, 0.0, 0.4863], ["Ga", 0.6667, 0.3333, 0.4863], ["Ga", 0.8333, 0.6667, 0.4863], ["Ga", 0.8333, 0.1667, 0.4863], ["N", 0.1667, 0.6667, 0.4727], ["N", 0.3333, 1.0, 0.4727], ["N", 0.1667, 0.1667, 0.4727], ["N", 0.3333, 0.5, 0.4727], ["N", 0.5, 0.8333, 0.4727], ["N", 0.5, 0.3333, 0.4727], ["N", 0.6667, 0.6667, 0.4727], ["N", 0.8333, 1.0, 0.4727], ["N", 0.6667, 0.1667, 0.4727], ["N", 0.8333, 0.5, 0.4727], ["N", 0.0, 0.8333, 0.4727], ["N", 1.0, 0.3333, 0.4727], ["Ga", 0.1667, 0.6667, 0.4311], ["Ga", 0.3333, 1.0, 0.4311], ["Ga", 0.1667, 0.1667, 0.4311], ["Ga", 0.3333, 0.5, 0.4311], ["Ga", 0.5, 0.8333, 0.4311], ["Ga", 0.5, 0.3333, 0.4311], ["Ga", 0.6667, 0.6667, 0.4311], ["Ga", 0.8333, 1.0, 0.4311], ["Ga", 0.6667, 0.1667, 0.4311], ["Ga", 0.8333, 0.5, 0.4311], ["Ga", 0.0, 0.8333, 0.4311], ["Ga", 1.0, 0.3333, 0.4311], ["N", 0.0, 0.5, 0.4174], ["N", 0.1667, 0.8333, 0.4174], ["N", 0.0, 0.0, 0.4174], ["N", 0.1667, 0.3333, 0.4174], ["N", 0.3333, 0.6667, 0.4174], ["N", 0.3333, 0.1667, 0.4174], ["N", 0.5, 0.5, 0.4174], ["N", 0.6667, 0.8333, 0.4174], ["N", 0.5, 0.0, 0.4174], ["N", 0.6667, 0.3333, 0.4174], ["N", 0.8333, 0.6667, 0.4174], ["N", 0.8333, 0.1667, 0.4174], ["Ga", 0.0, 0.5, 0.3758], ["Ga", 0.1667, 0.8333, 0.3758], ["Ga", 0.0, 0.0, 0.3758], ["Ga", 0.1667, 0.3333, 0.3758], ["Ga", 0.3333, 0.6667, 0.3758], ["Ga", 0.3333, 0.1667, 0.3758], ["Ga", 0.5, 0.5, 0.3758], ["Ga", 0.6667, 0.8333, 0.3758], ["Ga", 0.5, 0.0, 0.3758], ["Ga", 0.6667, 0.3333, 0.3758], ["Ga", 0.8333, 0.6667, 0.3758], ["Ga", 0.8333, 0.1667, 0.3758], ["N", 0.1667, 0.6667, 0.3622], ["N", 0.3333, 1.0, 0.3622], ["N", 0.1667, 0.1667, 0.3622], ["N", 0.3333, 0.5, 0.3622], ["N", 0.5, 0.8333, 0.3622], ["N", 0.5, 0.3333, 0.3622], ["N", 0.6667, 0.6667, 0.3622], ["N", 0.8333, 1.0, 0.3622], ["N", 0.6667, 0.1667, 0.3622], ["N", 0.8333, 0.5, 0.3622], ["N", 0.0, 0.8333, 0.3622], ["N", 1.0, 0.3333, 0.3622], ["H", 0.3333, 1.0, 0.3405], ["H", 0.1667, 0.1667, 0.3405], ["H", 0.3333, 0.5, 0.3405], ["H", 0.5, 0.8333, 0.3405], ["H", 0.6667, 0.6667, 0.3405], ["H", 0.6667, 0.1667, 0.3405], ["H", 0.8333, 0.5, 0.3405], ["H", 0.0, 0.8333, 0.3405], ["H", 1.0, 0.3333, 0.3405], ["Ga", 0.0034, 0.5078, 0.0019], ["Ga", 0.1742, 0.8421, 0.0014], ["Ga", 0.0059, 0.0071, 0.9994], ["Ga", 0.1688, 0.3378, 0.0014], ["Ga", 0.3401, 0.6696, 0.9993], ["Ga", 0.3381, 0.1703, 0.0019], ["Ga", 0.4985, 0.4954, 0.0004], ["Ga", 0.6668, 0.8357, 0.0056], ["Ga", 0.5141, 0.0072, 0.9988], ["Ga", 0.671, 0.3393, 0.0027], ["Ga", 0.8409, 0.672, 0.9998], ["Ga", 0.8349, 0.1744, 0.998], ["N", 0.1736, 0.6735, 0.013], ["N", 0.3441, 0.0037, 0.0133], ["N", 0.1692, 0.1712, 0.0139], ["N", 0.3361, 0.5018, 0.0146], ["N", 0.5024, 0.8375, 0.0142], ["N", 0.5032, 0.3357, 0.0154], ["N", 0.6693, 0.6675, 0.0116], ["N", 0.8363, 0.0055, 0.0113], ["N", 0.6737, 0.1738, 0.0142], ["N", 0.8375, 0.5067, 0.0144], ["N", 0.0045, 0.8407, 0.0136], ["N", 0.0011, 0.3375, 0.0134], ["Ga", 0.1682, 0.6677, 0.0552], ["Ga", 0.3355, 0.0005, 0.0553], ["Ga", 0.1672, 0.1675, 0.0556], ["Ga", 0.3336, 0.5002, 0.0556], ["Ga", 0.4986, 0.8338, 0.0559], ["Ga", 0.5002, 0.3335, 0.0562], ["Ga", 0.6668, 0.6651, 0.0555], ["Ga", 0.8354, 0.0026, 0.0553], ["Ga", 0.6675, 0.1671, 0.0555], ["Ga", 0.8339, 0.5007, 0.0559], ["Ga", 0.0007, 0.8344, 0.0553], ["Ga", 0.9999, 0.3335, 0.0553], ["N", 0.0, 0.5, 0.0689], ["N", 0.1667, 0.8333, 0.0689], ["N", 0.0, 0.0, 0.0689], ["N", 0.1667, 0.3333, 0.0689], ["N", 0.3333, 0.6667, 0.0689], ["N", 0.3333, 0.1667, 0.0689], ["N", 0.5, 0.5, 0.0689], ["N", 0.6667, 0.8333, 0.0689], ["N", 0.5, 0.0, 0.0689], ["N", 0.6667, 0.3333, 0.0689], ["N", 0.8333, 0.6667, 0.0689], ["N", 0.8333, 0.1667, 0.0689], ["Ga", 0.0, 0.5, 0.1105], ["Ga", 0.1667, 0.8333, 0.1105], ["Ga", 0.0, 0.0, 0.1105], ["Ga", 0.1667, 0.3333, 0.1105], ["Ga", 0.3333, 0.6667, 0.1105], ["Ga", 0.3333, 0.1667, 0.1105], ["Ga", 0.5, 0.5, 0.1105], ["Ga", 0.6667, 0.8333, 0.1105], ["Ga", 0.5, 0.0, 0.1105], ["Ga", 0.6667, 0.3333, 0.1105], ["Ga", 0.8333, 0.6667, 0.1105], ["Ga", 0.8333, 0.1667, 0.1105], ["N", 0.1667, 0.6667, 0.1241], ["N", 0.3333, 1.0, 0.1241], ["N", 0.1667, 0.1667, 0.1241], ["N", 0.3333, 0.5, 0.1241], ["N", 0.5, 0.8333, 0.1241], ["N", 0.5, 0.3333, 0.1241], ["N", 0.6667, 0.6667, 0.1241], ["N", 0.8333, 1.0, 0.1241], ["N", 0.6667, 0.1667, 0.1241], ["N", 0.8333, 0.5, 0.1241], ["N", 0.0, 0.8333, 0.1241], ["N", 1.0, 0.3333, 0.1241], ["Ga", 0.1667, 0.6667, 0.1657], ["Ga", 0.3333, 1.0, 0.1657], ["Ga", 0.1667, 0.1667, 0.1657], ["Ga", 0.3333, 0.5, 0.1657], ["Ga", 0.5, 0.8333, 0.1657], ["Ga", 0.5, 0.3333, 0.1657], ["Ga", 0.6667, 0.6667, 0.1657], ["Ga", 0.8333, 1.0, 0.1657], ["Ga", 0.6667, 0.1667, 0.1657], ["Ga", 0.8333, 0.5, 0.1657], ["Ga", 0.0, 0.8333, 0.1657], ["Ga", 1.0, 0.3333, 0.1657], ["N", 0.0, 0.5, 0.1793], ["N", 0.1667, 0.8333, 0.1793], ["N", 0.0, 0.0, 0.1793], ["N", 0.1667, 0.3333, 0.1793], ["N", 0.3333, 0.6667, 0.1793], ["N", 0.3333, 0.1667, 0.1793], ["N", 0.5, 0.5, 0.1793], ["N", 0.6667, 0.8333, 0.1793], ["N", 0.5, 0.0, 0.1793], ["N", 0.6667, 0.3333, 0.1793], ["N", 0.8333, 0.6667, 0.1793], ["N", 0.8333, 0.1667, 0.1793], ["Ga", 0.0, 0.5, 0.221], ["Ga", 0.1667, 0.8333, 0.221], ["Ga", 0.0, 0.0, 0.221], ["Ga", 0.1667, 0.3333, 0.221], ["Ga", 0.3333, 0.6667, 0.221], ["Ga", 0.3333, 0.1667, 0.221], ["Ga", 0.5, 0.5, 0.221], ["Ga", 0.6667, 0.8333, 0.221], ["Ga", 0.5, 0.0, 0.221], ["Ga", 0.6667, 0.3333, 0.221], ["Ga", 0.8333, 0.6667, 0.221], ["Ga", 0.8333, 0.1667, 0.221], ["N", 0.1667, 0.6667, 0.2346], ["N", 0.3333, 1.0, 0.2346], ["N", 0.1667, 0.1667, 0.2346], ["N", 0.3333, 0.5, 0.2346], ["N", 0.5, 0.8333, 0.2346], ["N", 0.5, 0.3333, 0.2346], ["N", 0.6667, 0.6667, 0.2346], ["N", 0.8333, 1.0, 0.2346], ["N", 0.6667, 0.1667, 0.2346], ["N", 0.8333, 0.5, 0.2346], ["N", 0.0, 0.8333, 0.2346], ["N", 1.0, 0.3333, 0.2346], ["H", 0.3333, 1.0, 0.2563], ["H", 0.1667, 0.1667, 0.2563], ["H", 0.3333, 0.5, 0.2563], ["H", 0.5, 0.8333, 0.2563], ["H", 0.6667, 0.6667, 0.2563], ["H", 0.6667, 0.1667, 0.2563], ["H", 0.8333, 0.5, 0.2563], ["H", 0.0, 0.8333, 0.2563], ["H", 1.0, 0.3333, 0.2563], ["O", 0.7574, 0.0359, 0.9078], ["O", 0.6324, 0.1086, 0.8745], ["O", 0.4176, 0.0965, 0.7407], ["Ta", 0.6189, 0.186, 0.8371], ["Al", 0.3521, 0.885, 0.8531], ["Ta", 0.1769, 0.0296, 0.94], ["O", 0.48, 0.5842, 0.8663], ["O", 0.8634, 0.6267, 0.7378], ["Ta", 0.4694, 0.6441, 0.6573], ["O", 0.9592, 0.7728, 0.6883], ["O", 0.9327, 0.6075, 0.9032], ["O", 0.7542, 0.4804, 0.7903], ["Al", 0.6184, 0.8081, 0.7197], ["Al", 0.4243, 0.4385, 0.8891], ["N", 0.138, 0.5226, 0.859], ["O", 0.6365, 0.5888, 0.8293], ["O", 0.5908, 0.7222, 0.688], ["Ta", 0.0906, 0.6414, 0.8276], ["O", 0.703, 0.8848, 0.8503], ["O", 0.1659, 0.8593, 0.9607], ["O", 0.6891, 0.3739, 0.8454], ["O", 0.2544, 0.1388, 0.9065], ["O", 0.2919, 0.7651, 0.8224], ["N", 0.8128, 0.8968, 0.7259], ["Ta", 0.0249, 0.6873, 0.9392], ["O", 0.8597, 0.197, 0.6382], ["O", 0.9246, 0.6659, 0.8378], ["Al", 0.0196, 0.3737, 0.9464], ["Al", 0.1149, 0.1896, 0.736], ["Al", 0.9933, 0.6931, 0.6549], ["O", 0.1248, 0.6768, 0.6787], ["O", 0.5861, 0.7999, 0.6336], ["O", 0.0223, 0.3794, 0.6741], ["Ta", 0.9958, 0.8022, 0.8743], ["O", 0.461, 0.4472, 0.9617], ["O", 0.0115, 0.5219, 0.9611], ["Ta", 0.5059, 0.2895, 0.9403], ["Ta", 0.3108, 0.0044, 0.6539], ["Al", 0.1673, 0.5559, 0.6617], ["N", 0.8023, 0.1951, 0.8317], ["O", 0.522, 0.1423, 0.9236], ["O", 0.0613, 0.8581, 0.9138], ["Ta", 0.0908, 0.8506, 0.7689], ["O", 0.4312, 0.9015, 0.7739], ["Al", 0.3416, 0.4981, 0.9502], ["O", 0.3065, 0.5608, 0.6811], ["O", 0.0342, 0.4541, 0.8047], ["N", 0.1636, 0.8147, 0.7325], ["O", 0.0604, 0.4326, 0.9111], ["O", 0.4429, 0.6483, 0.8128], ["N", 0.1019, 0.0139, 0.7351], ["O", 0.8814, 0.6774, 0.9614], ["O", 0.7046, 0.3424, 0.6344], ["Ta", 0.0114, 0.204, 0.6613], ["O", 0.9265, 0.8574, 0.7826], ["O", 0.0303, 0.5104, 0.7371], ["O", 0.5234, 0.959, 0.831], ["Ta", 0.5795, 0.1143, 0.715], ["O", 0.3785, 0.6591, 0.9624], ["O", 0.8068, 0.7492, 0.8767], ["O", 0.9425, 0.0043, 0.6613], ["O", 0.4479, 0.9834, 0.635], ["Ta", 0.6905, 0.1318, 0.9305], ["Ta", 0.0231, 0.6472, 0.7148], ["O", 0.4848, 0.5067, 0.6371], ["Al", 0.919, 0.4447, 0.8956], ["Ta", 0.3983, 0.4684, 0.8275], ["Ta", 0.7173, 0.4577, 0.7522], ["Al", 0.2581, 0.0021, 0.7186], ["O", 0.2577, 0.5369, 0.7684], ["O", 0.1668, 0.3708, 0.9614], ["O", 0.4153, 0.0379, 0.6909], ["O", 0.561, 0.4637, 0.7442], ["O", 0.0951, 0.9861, 0.8622], ["O", 0.982, 0.1513, 0.7623], ["Ta", 0.855, 0.9593, 0.7644], ["Ta", 0.4988, 0.8368, 0.8017], ["O", 0.9786, 0.1856, 0.8656], ["O", 0.0457, 0.172, 0.7009], ["O", 0.7883, 0.3121, 0.914], ["O", 0.6872, 0.9118, 0.7852], ["O", 0.8583, 0.68, 0.6347], ["O", 0.1853, 0.0121, 0.6844], ["Al", 0.7546, 0.5305, 0.8258], ["O", 0.3338, 0.5017, 0.9119], ["O", 0.2041, 0.3671, 0.8257], ["O", 0.2409, 0.9925, 0.7877], ["O", 0.2986, 0.6367, 0.6338], ["O", 0.423, 0.414, 0.7916], ["O", 0.7091, 0.2037, 0.6855], ["O", 0.3847, 0.0634, 0.8552], ["O", 0.3839, 0.7794, 0.8781], ["Ta", 0.8324, 0.3593, 0.6614], ["O", 0.5396, 0.1729, 0.8004], ["O", 0.688, 0.2817, 0.7385], ["O", 0.5978, 0.0214, 0.9634], ["O", 0.5979, 0.9624, 0.7223], ["O", 0.1516, 0.2843, 0.6352], ["O", 0.1507, 0.8446, 0.6359], ["Al", 0.1045, 0.5442, 0.7713], ["O", 0.8624, 0.5049, 0.6851], ["Ta", 0.013, 0.3285, 0.8376], ["Ta", 0.9777, 0.9463, 0.6988], ["Al", 0.414, 0.054, 0.7774], ["O", 0.5336, 0.4066, 0.9091], ["O", 0.0031, 0.5273, 0.6364], ["Al", 0.275, 0.1254, 0.8688], ["O", 0.6599, 0.3496, 0.9635], ["O", 0.3589, 0.3151, 0.8601], ["O", 0.516, 0.6833, 0.7455], ["O", 0.328, 0.1536, 0.6342], ["O", 0.0343, 0.0332, 0.9596], ["O", 0.8629, 0.2207, 0.9582], ["O", 0.1977, 0.6977, 0.9213], ["Al", 0.6588, 0.71, 0.8564], ["Ta", 0.3961, 0.4972, 0.757], ["N", 0.9818, 0.4672, 0.8585], ["Ta", 0.2542, 0.6141, 0.8952], ["Ta", 0.7748, 0.0633, 0.8658], ["O", 0.1558, 0.7796, 0.8614], ["N", 0.078, 0.688, 0.7874], ["O", 0.2749, 0.3418, 0.7359], ["N", 0.3355, 0.1587, 0.9618]]}, "structure_after_r2scan": {"lattice_angstrom": [[9.567, 5.524, 0.0], [-9.567, 5.524, 0.0], [0.0, 0.0, 47.015]], "sites_fractional": [["Ga", 0.996, 0.5008, 0.5966], ["Ga", 0.1606, 0.8311, 0.595], ["Ga", 0.9956, 0.996, 0.5945], ["Ga", 0.1654, 0.3299, 0.5962], ["Ga", 0.3274, 0.6644, 0.5961], ["Ga", 0.3313, 0.1651, 0.5953], ["Ga", 0.4978, 0.498, 0.598], ["Ga", 0.6527, 0.824, 0.5978], ["Ga", 0.4927, 0.9938, 0.5967], ["Ga", 0.6666, 0.3326, 0.5959], ["Ga", 0.8299, 0.6634, 0.5974], ["Ga", 0.8303, 0.1655, 0.5977], ["N", 0.1614, 0.6655, 0.5827], ["N", 0.3282, 0.9974, 0.5822], ["N", 0.164, 0.1639, 0.5825], ["N", 0.3304, 0.4965, 0.5832], ["N", 0.4918, 0.8304, 0.582], ["N", 0.4989, 0.3322, 0.5838], ["N", 0.6635, 0.6636, 0.5836], ["N", 0.8253, 0.9952, 0.5851], ["N", 0.6627, 0.1613, 0.584], ["N", 0.8309, 0.4977, 0.5822], ["N", 0.9959, 0.8318, 0.5822], ["N", 0.9979, 0.3322, 0.5841], ["Ga", 0.1662, 0.6664, 0.5413], ["Ga", 0.333, 0.9995, 0.5411], ["Ga", 0.1668, 0.1667, 0.5409], ["Ga", 0.3336, 0.4998, 0.5417], ["Ga", 0.4989, 0.8332, 0.5413], ["Ga", 0.5004, 0.3341, 0.5418], ["Ga", 0.6664, 0.6662, 0.5421], ["Ga", 0.8312, 0.999, 0.5419], ["Ga", 0.666, 0.1657, 0.5419], ["Ga", 0.8334, 0.5003, 0.5413], ["Ga", 0.9993, 0.8325, 0.5409], ["Ga", 0.9999, 0.3336, 0.5419], ["N", 0.0, 0.5, 0.5279], ["N", 0.1667, 0.8333, 0.5279], ["N", 0.0, 0.0, 0.5279], ["N", 0.1667, 0.3333, 0.5279], ["N", 0.3333, 0.6667, 0.5279], ["N", 0.3333, 0.1667, 0.5279], ["N", 0.5, 0.5, 0.5279], ["N", 0.6667, 0.8333, 0.5279], ["N", 0.5, 0.0, 0.5279], ["N", 0.6667, 0.3333, 0.5279], ["N", 0.8333, 0.6667, 0.5279], ["N", 0.8333, 0.1667, 0.5279], ["Ga", 0.0, 0.5, 0.4863], ["Ga", 0.1667, 0.8333, 0.4863], ["Ga", 0.0, 0.0, 0.4863], ["Ga", 0.1667, 0.3333, 0.4863], ["Ga", 0.3333, 0.6667, 0.4863], ["Ga", 0.3333, 0.1667, 0.4863], ["Ga", 0.5, 0.5, 0.4863], ["Ga", 0.6667, 0.8333, 0.4863], ["Ga", 0.5, 0.0, 0.4863], ["Ga", 0.6667, 0.3333, 0.4863], ["Ga", 0.8333, 0.6667, 0.4863], ["Ga", 0.8333, 0.1667, 0.4863], ["N", 0.1667, 0.6667, 0.4727], ["N", 0.3333, 1.0, 0.4727], ["N", 0.1667, 0.1667, 0.4727], ["N", 0.3333, 0.5, 0.4727], ["N", 0.5, 0.8333, 0.4727], ["N", 0.5, 0.3333, 0.4727], ["N", 0.6667, 0.6667, 0.4727], ["N", 0.8333, 1.0, 0.4727], ["N", 0.6667, 0.1667, 0.4727], ["N", 0.8333, 0.5, 0.4727], ["N", 0.0, 0.8333, 0.4727], ["N", 1.0, 0.3333, 0.4727], ["Ga", 0.1667, 0.6667, 0.4311], ["Ga", 0.3333, 1.0, 0.4311], ["Ga", 0.1667, 0.1667, 0.4311], ["Ga", 0.3333, 0.5, 0.4311], ["Ga", 0.5, 0.8333, 0.4311], ["Ga", 0.5, 0.3333, 0.4311], ["Ga", 0.6667, 0.6667, 0.4311], ["Ga", 0.8333, 1.0, 0.4311], ["Ga", 0.6667, 0.1667, 0.4311], ["Ga", 0.8333, 0.5, 0.4311], ["Ga", 0.0, 0.8333, 0.4311], ["Ga", 1.0, 0.3333, 0.4311], ["N", 0.0, 0.5, 0.4174], ["N", 0.1667, 0.8333, 0.4174], ["N", 0.0, 0.0, 0.4174], ["N", 0.1667, 0.3333, 0.4174], ["N", 0.3333, 0.6667, 0.4174], ["N", 0.3333, 0.1667, 0.4174], ["N", 0.5, 0.5, 0.4174], ["N", 0.6667, 0.8333, 0.4174], ["N", 0.5, 0.0, 0.4174], ["N", 0.6667, 0.3333, 0.4174], ["N", 0.8333, 0.6667, 0.4174], ["N", 0.8333, 0.1667, 0.4174], ["Ga", 0.0, 0.5, 0.3758], ["Ga", 0.1667, 0.8333, 0.3758], ["Ga", 0.0, 0.0, 0.3758], ["Ga", 0.1667, 0.3333, 0.3758], ["Ga", 0.3333, 0.6667, 0.3758], ["Ga", 0.3333, 0.1667, 0.3758], ["Ga", 0.5, 0.5, 0.3758], ["Ga", 0.6667, 0.8333, 0.3758], ["Ga", 0.5, 0.0, 0.3758], ["Ga", 0.6667, 0.3333, 0.3758], ["Ga", 0.8333, 0.6667, 0.3758], ["Ga", 0.8333, 0.1667, 0.3758], ["N", 0.1667, 0.6667, 0.3622], ["N", 0.3333, 1.0, 0.3622], ["N", 0.1667, 0.1667, 0.3622], ["N", 0.3333, 0.5, 0.3622], ["N", 0.5, 0.8333, 0.3622], ["N", 0.5, 0.3333, 0.3622], ["N", 0.6667, 0.6667, 0.3622], ["N", 0.8333, 1.0, 0.3622], ["N", 0.6667, 0.1667, 0.3622], ["N", 0.8333, 0.5, 0.3622], ["N", 0.0, 0.8333, 0.3622], ["N", 1.0, 0.3333, 0.3622], ["H", 0.3333, 1.0, 0.3405], ["H", 0.1667, 0.1667, 0.3405], ["H", 0.3333, 0.5, 0.3405], ["H", 0.5, 0.8333, 0.3405], ["H", 0.6667, 0.6667, 0.3405], ["H", 0.6667, 0.1667, 0.3405], ["H", 0.8333, 0.5, 0.3405], ["H", 0.0, 0.8333, 0.3405], ["H", 1.0, 0.3333, 0.3405], ["Ga", 0.0035, 0.5068, 0.0019], ["Ga", 0.173, 0.8403, 0.0015], ["Ga", 0.0025, 0.0051, 0.9995], ["Ga", 0.1686, 0.3359, 0.0016], ["Ga", 0.3426, 0.6702, 0.999], ["Ga", 0.3373, 0.1683, 0.0018], ["Ga", 0.501, 0.4956, 0.0006], ["Ga", 0.6684, 0.833, 0.9941], ["Ga", 0.5126, 0.0023, 0.9997], ["Ga", 0.6704, 0.3366, 0.0027], ["Ga", 0.8374, 0.6703, 0.9999], ["Ga", 0.8355, 0.171, 0.999], ["N", 0.1731, 0.6723, 0.0129], ["N", 0.3425, 0.0019, 0.0135], ["N", 0.1694, 0.1695, 0.0139], ["N", 0.3361, 0.5001, 0.0144], ["N", 0.5046, 0.8347, 0.0135], ["N", 0.5026, 0.3326, 0.0153], ["N", 0.6685, 0.6637, 0.0123], ["N", 0.8375, 0.0061, 0.012], ["N", 0.6734, 0.1719, 0.0144], ["N", 0.8373, 0.5043, 0.0143], ["N", 0.0041, 0.8392, 0.0135], ["N", 0.0021, 0.3379, 0.0135], ["Ga", 0.1688, 0.6679, 0.055], ["Ga", 0.3355, 0.0001, 0.0553], ["Ga", 0.1664, 0.1667, 0.0554], ["Ga", 0.3341, 0.5005, 0.0554], ["Ga", 0.5012, 0.8333, 0.0545], ["Ga", 0.5002, 0.3339, 0.0561], ["Ga", 0.6667, 0.6671, 0.0543], ["Ga", 0.8328, 0.0001, 0.0541], ["Ga", 0.6675, 0.1667, 0.0555], ["Ga", 0.8336, 0.5011, 0.0557], ["Ga", 0.0, 0.8343, 0.0552], ["Ga", 0.9995, 0.333, 0.0553], ["N", 0.0, 0.5, 0.0689], ["N", 0.1667, 0.8333, 0.0689], ["N", 0.0, 0.0, 0.0689], ["N", 0.1667, 0.3333, 0.0689], ["N", 0.3333, 0.6667, 0.0689], ["N", 0.3333, 0.1667, 0.0689], ["N", 0.5, 0.5, 0.0689], ["N", 0.6667, 0.8333, 0.0689], ["N", 0.5, 0.0, 0.0689], ["N", 0.6667, 0.3333, 0.0689], ["N", 0.8333, 0.6667, 0.0689], ["N", 0.8333, 0.1667, 0.0689], ["Ga", 0.0, 0.5, 0.1105], ["Ga", 0.1667, 0.8333, 0.1105], ["Ga", 0.0, 0.0, 0.1105], ["Ga", 0.1667, 0.3333, 0.1105], ["Ga", 0.3333, 0.6667, 0.1105], ["Ga", 0.3333, 0.1667, 0.1105], ["Ga", 0.5, 0.5, 0.1105], ["Ga", 0.6667, 0.8333, 0.1105], ["Ga", 0.5, 0.0, 0.1105], ["Ga", 0.6667, 0.3333, 0.1105], ["Ga", 0.8333, 0.6667, 0.1105], ["Ga", 0.8333, 0.1667, 0.1105], ["N", 0.1667, 0.6667, 0.1241], ["N", 0.3333, 1.0, 0.1241], ["N", 0.1667, 0.1667, 0.1241], ["N", 0.3333, 0.5, 0.1241], ["N", 0.5, 0.8333, 0.1241], ["N", 0.5, 0.3333, 0.1241], ["N", 0.6667, 0.6667, 0.1241], ["N", 0.8333, 1.0, 0.1241], ["N", 0.6667, 0.1667, 0.1241], ["N", 0.8333, 0.5, 0.1241], ["N", 0.0, 0.8333, 0.1241], ["N", 1.0, 0.3333, 0.1241], ["Ga", 0.1667, 0.6667, 0.1657], ["Ga", 0.3333, 1.0, 0.1657], ["Ga", 0.1667, 0.1667, 0.1657], ["Ga", 0.3333, 0.5, 0.1657], ["Ga", 0.5, 0.8333, 0.1657], ["Ga", 0.5, 0.3333, 0.1657], ["Ga", 0.6667, 0.6667, 0.1657], ["Ga", 0.8333, 1.0, 0.1657], ["Ga", 0.6667, 0.1667, 0.1657], ["Ga", 0.8333, 0.5, 0.1657], ["Ga", 0.0, 0.8333, 0.1657], ["Ga", 1.0, 0.3333, 0.1657], ["N", 0.0, 0.5, 0.1793], ["N", 0.1667, 0.8333, 0.1793], ["N", 0.0, 0.0, 0.1793], ["N", 0.1667, 0.3333, 0.1793], ["N", 0.3333, 0.6667, 0.1793], ["N", 0.3333, 0.1667, 0.1793], ["N", 0.5, 0.5, 0.1793], ["N", 0.6667, 0.8333, 0.1793], ["N", 0.5, 0.0, 0.1793], ["N", 0.6667, 0.3333, 0.1793], ["N", 0.8333, 0.6667, 0.1793], ["N", 0.8333, 0.1667, 0.1793], ["Ga", 0.0, 0.5, 0.221], ["Ga", 0.1667, 0.8333, 0.221], ["Ga", 0.0, 0.0, 0.221], ["Ga", 0.1667, 0.3333, 0.221], ["Ga", 0.3333, 0.6667, 0.221], ["Ga", 0.3333, 0.1667, 0.221], ["Ga", 0.5, 0.5, 0.221], ["Ga", 0.6667, 0.8333, 0.221], ["Ga", 0.5, 0.0, 0.221], ["Ga", 0.6667, 0.3333, 0.221], ["Ga", 0.8333, 0.6667, 0.221], ["Ga", 0.8333, 0.1667, 0.221], ["N", 0.1667, 0.6667, 0.2346], ["N", 0.3333, 1.0, 0.2346], ["N", 0.1667, 0.1667, 0.2346], ["N", 0.3333, 0.5, 0.2346], ["N", 0.5, 0.8333, 0.2346], ["N", 0.5, 0.3333, 0.2346], ["N", 0.6667, 0.6667, 0.2346], ["N", 0.8333, 1.0, 0.2346], ["N", 0.6667, 0.1667, 0.2346], ["N", 0.8333, 0.5, 0.2346], ["N", 0.0, 0.8333, 0.2346], ["N", 1.0, 0.3333, 0.2346], ["H", 0.3333, 1.0, 0.2563], ["H", 0.1667, 0.1667, 0.2563], ["H", 0.3333, 0.5, 0.2563], ["H", 0.5, 0.8333, 0.2563], ["H", 0.6667, 0.6667, 0.2563], ["H", 0.6667, 0.1667, 0.2563], ["H", 0.8333, 0.5, 0.2563], ["H", 0.0, 0.8333, 0.2563], ["H", 1.0, 0.3333, 0.2563], ["O", 0.75, 0.0284, 0.9086], ["O", 0.6249, 0.0958, 0.8734], ["O", 0.409, 0.0825, 0.7405], ["Ta", 0.6166, 0.1771, 0.8367], ["Al", 0.3504, 0.8752, 0.8528], ["Ta", 0.1756, 0.0241, 0.94], ["O", 0.4768, 0.5745, 0.8663], ["O", 0.8573, 0.61, 0.7375], ["Ta", 0.4616, 0.6295, 0.657], ["O", 0.9545, 0.76, 0.688], ["O", 0.9306, 0.6015, 0.9032], ["O", 0.7505, 0.4684, 0.7904], ["Al", 0.614, 0.7948, 0.7199], ["Al", 0.421, 0.4292, 0.8892], ["N", 0.1382, 0.5145, 0.859], ["O", 0.6351, 0.5809, 0.8295], ["O", 0.5799, 0.7083, 0.6882], ["Ta", 0.0893, 0.6308, 0.8279], ["O", 0.6981, 0.8756, 0.8513], ["O", 0.1647, 0.8551, 0.9605], ["O", 0.684, 0.364, 0.8454], ["O", 0.2551, 0.1323, 0.9062], ["O", 0.29, 0.7559, 0.8225], ["N", 0.8081, 0.8827, 0.7256], ["Ta", 0.0231, 0.6822, 0.9391], ["O", 0.854, 0.1878, 0.6383], ["O", 0.9228, 0.6543, 0.8376], ["Al", 0.0177, 0.3693, 0.9467], ["Al", 0.1104, 0.1767, 0.7357], ["Al", 0.9911, 0.6822, 0.655], ["O", 0.1202, 0.663, 0.679], ["O", 0.5796, 0.785, 0.6333], ["O", 0.0119, 0.3644, 0.6751], ["Ta", 0.9943, 0.7942, 0.8742], ["O", 0.4583, 0.4409, 0.9621], ["O", 0.0122, 0.5189, 0.9611], ["Ta", 0.5039, 0.2841, 0.9402], ["Ta", 0.3074, 0.9939, 0.6539], ["Al", 0.1593, 0.5405, 0.6616], ["N", 0.8004, 0.1861, 0.8321], ["O", 0.5213, 0.14, 0.9227], ["O", 0.0598, 0.8523, 0.9135], ["Ta", 0.0853, 0.8357, 0.7691], ["O", 0.4287, 0.8913, 0.7735], ["Al", 0.3381, 0.4899, 0.9504], ["O", 0.2966, 0.5384, 0.6804], ["O", 0.0311, 0.4425, 0.805], ["N", 0.1565, 0.8002, 0.7325], ["O", 0.0594, 0.4299, 0.9115], ["O", 0.4395, 0.6388, 0.8133], ["N", 0.0939, 1.0, 0.7351], ["O", 0.8814, 0.6715, 0.9616], ["O", 0.7006, 0.3366, 0.6342], ["Ta", 0.0072, 0.1943, 0.6612], ["O", 0.921, 0.8415, 0.7826], ["O", 0.0244, 0.4954, 0.7377], ["O", 0.5227, 0.9498, 0.8301], ["Ta", 0.5714, 0.0986, 0.7154], ["O", 0.3634, 0.6481, 0.9615], ["O", 0.8058, 0.741, 0.8763], ["O", 0.9309, 0.9923, 0.6616], ["O", 0.4472, 0.978, 0.6349], ["Ta", 0.6879, 0.128, 0.9316], ["Ta", 0.0175, 0.6308, 0.7149], ["O", 0.4805, 0.4936, 0.6372], ["Al", 0.9168, 0.439, 0.8956], ["Ta", 0.3958, 0.4592, 0.8279], ["Ta", 0.7125, 0.4415, 0.7524], ["Al", 0.2498, 0.9872, 0.7184], ["O", 0.2548, 0.524, 0.7685], ["O", 0.1629, 0.362, 0.9614], ["O", 0.4056, 0.018, 0.6912], ["O", 0.5574, 0.4492, 0.7444], ["O", 0.0939, 0.9779, 0.8618], ["O", 0.9777, 0.1397, 0.762], ["Ta", 0.854, 0.9473, 0.764], ["Ta", 0.4978, 0.8269, 0.8012], ["O", 0.9742, 0.1797, 0.8671], ["O", 0.0442, 0.1603, 0.7005], ["O", 0.7868, 0.305, 0.9135], ["O", 0.6862, 0.9011, 0.7848], ["O", 0.8573, 0.6689, 0.6345], ["O", 0.1794, 0.9999, 0.6844], ["Al", 0.7514, 0.5208, 0.8257], ["O", 0.3307, 0.4911, 0.912], ["O", 0.2012, 0.355, 0.8257], ["O", 0.2348, 0.979, 0.7875], ["O", 0.2948, 0.6303, 0.6344], ["O", 0.4215, 0.4048, 0.7919], ["O", 0.6958, 0.1931, 0.6852], ["O", 0.3811, 0.0525, 0.8548], ["O", 0.3818, 0.7697, 0.8779], ["Ta", 0.8236, 0.3458, 0.6614], ["O", 0.5345, 0.1611, 0.8001], ["O", 0.6812, 0.2638, 0.7391], ["O", 0.5877, 0.02, 0.9634], ["O", 0.595, 0.9497, 0.7222], ["O", 0.1477, 0.2817, 0.6354], ["O", 0.1493, 0.8333, 0.6361], ["Al", 0.1008, 0.5299, 0.7716], ["O", 0.8567, 0.492, 0.6852], ["Ta", 0.0122, 0.3192, 0.8383], ["Ta", 0.9704, 0.9326, 0.6981], ["Al", 0.4084, 0.0412, 0.7772], ["O", 0.533, 0.4027, 0.9092], ["O", 0.9998, 0.5142, 0.6366], ["Al", 0.2735, 0.1164, 0.8687], ["O", 0.6574, 0.3387, 0.9633], ["O", 0.3572, 0.3059, 0.8602], ["O", 0.5153, 0.6716, 0.7462], ["O", 0.323, 0.1437, 0.6347], ["O", 0.0353, 0.0294, 0.9596], ["O", 0.8603, 0.2183, 0.9589], ["O", 0.197, 0.6951, 0.9208], ["Al", 0.6559, 0.7008, 0.8566], ["Ta", 0.3932, 0.4834, 0.7571], ["N", 0.9838, 0.4607, 0.8589], ["Ta", 0.2534, 0.6071, 0.8959], ["Ta", 0.7706, 0.0542, 0.8668], ["O", 0.1536, 0.7706, 0.8612], ["N", 0.0773, 0.6754, 0.7871], ["O", 0.2726, 0.3264, 0.7364], ["N", 0.3348, 0.1527, 0.9618]]}, "definitions": "The barrier for holes is the channel's valence edge less the insulator's, and that for electrons is the insulator's conduction edge less the channel's. By our own rule, the glass's valence edge passes over one filled level for every 20 anions, which in oxides usually puts it 0.2 to 0.7 eV under the highest, and with nitrogen can put it further. Its conduction edge passes over up to as many empty levels that are spread over fewer than ten atoms.", "run_times": ["r²SCAN and HSE06 on the channel's crystal (4 atoms): 11 s on 16 vCPUs (Intel Xeon).", "melt, quench and vibrations of the glass with PET-MAD, 6 runs (105 atoms): 2,579 to 3,092 s each on 4 vCPUs (AMD EPYC).", "r²SCAN relaxation of the glass in the DFT code, 6 runs (105 atoms): 155 to 717 s each on 16 vCPUs (AMD EPYC, Intel Xeon).", "levels of the glass in the DFT code, once with HSE06 and twice with dielectric-dependent PBE0, 6 runs (105 atoms): 257 to 639 s each on 16 vCPUs (AMD EPYC, Intel Xeon).", "melt and quench of the insulator on the channel with PET-MAD, 10 runs (291 atoms): 627 to 2,263 s each on 16 vCPUs (AMD EPYC, Intel Xeon).", "r²SCAN relaxation of the stack in the DFT code, 10 runs (381 atoms): 380 to 1,365 s each on 16 vCPUs (AMD EPYC, Intel Xeon)."]}